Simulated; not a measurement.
{"material": "amorphous Al₆₃P₃₀Si₇ oxide", "family": "silicate glasses and oxynitrides", "design": {"base": "Al", "second": "P", "second_percent": 30, "third": "Si", "third_percent": 7, "fourth": null, "fourth_percent": 0, "nitrogen": 0}, "nominal_atomic_percent": {"Al": 22.22, "O": 64.73, "P": 10.58, "Si": 2.47}, "method": "One cell of this glass, which learned potentials quenched from the melt and DFT then relaxed. One cell's values scatter about the glass's. Springs kept the hot anions from pairing. So fast a quench leaves more disorder than a real glass has, and the composition may really crystallise or unmix. VASP then calculated the cells in r²SCAN+rVV10 at one k-point, without spin. A cell counts as relaxed if no force is over 0.15 eV/Å. A learned potential proposes how the ions follow a strain or a field, and directions in which it slides are pinned. That can leave one cell's modulus a fifth too high. The moduli are Voigt's averages, an upper bound. Neighbours are counted within 1.32 times the cation's usual distance to its three nearest anions, and their means are over the cations. The mean bond length averages each kind of bond's median. The formation energy is from the elements' crystals and molecules, whose runs had their own cutoff and k-meshes, with no correction. The electrons' responses are plain r²SCAN's. The spectrum is of independent electrons on a finer mesh, with the empty bands raised by HSE06's shift. Tauc's line is fitted where α is 30,000 to 200,000 per cm, and no gap is given where it ends well below the cells' lowest transitions. The index is at 633 nm, from ε∞ in a finite field, with that spectrum's dispersion.", "check_against_measurements": {"summary": "Against measurements on dense films and bulk glasses of oxides and oxynitrides, this method's mean error, and its root-mean-square error in a change, were: density 1% low and 5% (45 cases); Young's modulus 18% low and 21% (29 cases); index 1% high and 3% (34 cases); dielectric constant κ 3% low and 37% (76 cases); Tauc gap 13% low and 23% (31 cases, and 1 with no value). Over amorphous materials of all sorts, they were 1% high and 2% for 50 bond lengths, and 1% high and 13% for 53 coordination numbers. No formation energy or thermal conductivity was compared.", "properties": {"density": {"bar": "met", "least_change_taken_as_resolved": "12%"}, "Young's modulus": {"bar": "missed, with an error in a change of 21% (23% among films), against a bar of 11% and 64% for predicting no change", "least_change_taken_as_resolved": "26%"}, "refractive index": {"bar": "missed, with an error in a change of 4.1% among films, against a bar of 3.5% and 19% for predicting no change", "least_change_taken_as_resolved": "7%"}, "dielectric constant κ": {"bar": "missed, with an error in a change of 37% (45% among films), against a bar of 15% and 90% for predicting no change", "least_change_taken_as_resolved": "45%"}, "Tauc gap": {"bar": "missed, with an error in a change of 23%, against a bar of 9% and 39% for predicting no change", "least_change_taken_as_resolved": "26%"}, "mean bond length": {"bar": "missed, with an error in a change of 2.7% among films, against a bar of 2% and 22% for predicting no change", "least_change_taken_as_resolved": "4%"}, "mean coordination number": {"bar": "missed, with an error in a change of 13% (15% among films), against a bar of 10% and 69% for predicting no change", "least_change_taken_as_resolved": "17%"}}}, "atoms_in_the_cell": {"Al": 23, "O": 66, "P": 11, "Si": 2}, "density_g_per_cm3": 2.925, "youngs_modulus_gpa": 120.41, "mean_coordination": 4.5, "mean_bond_length_angstrom": 1.737, "formation_energy_ev_per_atom": -2.954, "static_dielectric_constant": 5.997, "refractive_index": 1.594, "tauc_gap_ev": 6.985, "bulk_modulus_gpa": 95.094, "shear_modulus_gpa": 46.708, "electronic_dielectric_constant": 2.512, "hse06_gap_between_levels_at_gamma_ev": 6.427, "failures": [], "structure_from_the_learned_potential": {"cubic_cell_side_angstrom": 10.542, "positions_angstrom": {"Al": [[0.479, 3.227, 7.371], [8.645, 8.335, 10.142], [10.513, 0.561, 9.994], [3.586, 7.443, 10.477], [1.254, 5.865, 1.193], [0.325, 7.364, 3.63], [1.509, 1.822, 2.358], [3.995, 10.453, 0.14], [0.25, 6.045, 6.636], [7.861, 2.416, 6.665], [5.281, 9.809, 3.419], [6.239, 8.511, 9.22], [4.358, 4.65, 5.234], [5.062, 8.594, 6.485], [9.224, 4.921, 2.234], [1.778, 8.154, 6.316], [5.618, 2.676, 9.337], [9.186, 1.475, 1.462], [0.783, 8.055, 9.323], [7.249, 3.282, 1.683], [7.112, 5.366, 10.257], [7.368, 8.142, 4.651], [8.327, 2.886, 9.166]], "O": [[6.906, 3.338, 10.472], [0.442, 1.314, 1.068], [4.399, 5.376, 6.834], [10.533, 6.124, 2.458], [9.014, 3.119, 2.063], [4.544, 5.97, 3.977], [7.304, 1.792, 5.089], [4.353, 2.445, 8.09], [0.289, 4.936, 8.175], [7.084, 6.431, 4.937], [0.528, 4.443, 5.772], [5.269, 0.935, 4.014], [5.708, 8.784, 4.881], [3.62, 9.128, 3.375], [2.297, 4.519, 0.609], [7.205, 9.64, 10.454], [0.973, 7.051, 5.203], [0.979, 7.323, 7.653], [1.932, 9.365, 8.718], [4.276, 4.497, 2.107], [8.25, 0.569, 7.266], [8.875, 8.135, 1.376], [8.87, 4.989, 4.01], [8.072, 9.023, 5.965], [7.612, 4.19, 6.037], [5.47, 0.987, 10.135], [6.291, 3.079, 3.118], [1.921, 2.941, 8.411], [4.387, 3.432, 10.439], [3.047, 2.394, 1.738], [7.597, 5.132, 1.463], [1.045, 9.782, 6.378], [4.435, 6.899, 1.475], [8.507, 4.723, 9.288], [9.076, 1.59, 10.145], [6.918, 2.54, 8.154], [5.63, 7.33, 7.755], [3.425, 8.368, 6.422], [9.244, 8.223, 3.791], [4.543, 8.854, 9.917], [7.355, 1.319, 1.53], [3.785, 6.338, 9.097], [8.091, 8.769, 8.387], [1.942, 0.409, 3.262], [7.101, 7.154, 10.061], [2.767, 4.033, 4.852], [9.358, 2.813, 7.622], [10.427, 4.938, 0.399], [5.183, 3.123, 5.262], [6.105, 9.702, 7.514], [1.808, 7.234, 0.076], [5.876, 5.066, 8.878], [2.933, 1.114, 9.793], [7.2, 9.096, 3.044], [2.656, 9.774, 1.14], [1.195, 2.25, 5.922], [0.485, 0.79, 8.314], [9.821, 7.006, 9.549], [2.414, 6.123, 2.642], [5.236, 10.248, 1.621], [10.204, 9.374, 10.004], [9.106, 6.182, 6.245], [1.229, 8.621, 2.82], [0.926, 3.053, 3.533], [2.78, 0.748, 7.374], [9.286, 10.42, 2.406]], "P": [[8.175, 5.385, 5.308], [3.018, 1.898, 8.473], [6.027, 2.219, 4.356], [1.391, 3.409, 4.954], [2.367, 9.613, 2.656], [8.697, 9.041, 2.555], [1.51, 10.401, 7.672], [3.458, 3.669, 1.019], [4.906, 5.974, 8.134], [7.705, 9.734, 7.245], [3.915, 5.973, 2.593]], "Si": [[9.961, 5.392, 9.473], [6.46, 0.291, 0.693]]}}, "structure_relaxed_by_dft": {"cubic_cell_side_angstrom": 10.559, "positions_angstrom": {"Al": [[0.482, 3.238, 7.387], [8.652, 8.347, 10.157], [10.524, 0.558, 10.021], [3.589, 7.455, 10.49], [1.256, 5.87, 1.193], [0.327, 7.385, 3.632], [1.517, 1.829, 2.364], [4.006, 10.459, 0.135], [0.251, 6.055, 6.646], [7.873, 2.421, 6.679], [5.297, 9.826, 3.423], [6.25, 8.521, 9.228], [4.362, 4.665, 5.24], [5.066, 8.604, 6.492], [9.239, 4.934, 2.241], [1.777, 8.164, 6.332], [5.623, 2.679, 9.352], [9.204, 1.482, 1.473], [0.778, 8.067, 9.345], [7.265, 3.29, 1.68], [7.123, 5.375, 10.269], [7.377, 8.158, 4.657], [8.34, 2.891, 9.182]], "O": [[6.91, 3.352, 10.488], [0.444, 1.312, 1.074], [4.411, 5.373, 6.85], [10.55, 6.139, 2.462], [9.033, 3.13, 2.067], [4.547, 5.968, 3.969], [7.305, 1.805, 5.106], [4.351, 2.444, 8.107], [0.29, 4.942, 8.188], [7.103, 6.443, 4.947], [0.537, 4.458, 5.779], [5.288, 0.936, 4.018], [5.714, 8.795, 4.887], [3.635, 9.148, 3.375], [2.294, 4.521, 0.611], [7.218, 9.653, 10.471], [0.965, 7.068, 5.214], [0.972, 7.334, 7.671], [1.934, 9.375, 8.751], [4.285, 4.505, 2.09], [8.239, 0.572, 7.269], [8.869, 8.15, 1.378], [8.885, 5.005, 4.018], [8.077, 9.036, 5.976], [7.628, 4.198, 6.039], [5.482, 0.99, 10.145], [6.318, 3.071, 3.119], [1.919, 2.931, 8.431], [4.385, 3.433, 10.446], [3.05, 2.402, 1.734], [7.619, 5.139, 1.457], [1.044, 9.79, 6.411], [4.427, 6.909, 1.475], [8.523, 4.727, 9.309], [9.096, 1.602, 10.164], [6.926, 2.56, 8.166], [5.634, 7.337, 7.76], [3.427, 8.375, 6.443], [9.26, 8.244, 3.789], [4.557, 8.861, 9.931], [7.375, 1.329, 1.516], [3.797, 6.348, 9.112], [8.102, 8.798, 8.399], [1.952, 0.406, 3.25], [7.122, 7.165, 10.062], [2.772, 4.048, 4.868], [9.374, 2.816, 7.635], [10.443, 4.945, 0.402], [5.184, 3.135, 5.246], [6.111, 9.705, 7.526], [1.809, 7.24, 0.075], [5.886, 5.081, 8.893], [2.949, 1.109, 9.814], [7.211, 9.12, 3.054], [2.671, 9.776, 1.139], [1.203, 2.267, 5.939], [0.479, 0.777, 8.341], [9.833, 7.016, 9.569], [2.414, 6.118, 2.641], [5.249, 10.27, 1.622], [10.212, 9.385, 10.024], [9.122, 6.183, 6.258], [1.249, 8.631, 2.832], [0.944, 3.055, 3.547], [2.769, 0.743, 7.401], [9.291, 10.433, 2.397]], "P": [[8.191, 5.394, 5.316], [3.02, 1.893, 8.495], [6.036, 2.224, 4.359], [1.401, 3.421, 4.968], [2.383, 9.625, 2.654], [8.703, 9.055, 2.555], [1.507, 10.407, 7.706], [3.46, 3.673, 1.01], [4.914, 5.981, 8.146], [7.71, 9.75, 7.253], [3.915, 5.973, 2.587]], "Si": [[9.978, 5.4, 9.489], [6.474, 0.295, 0.69]]}}, "run_times": ["melt and quench on the learned potential PET-MAD-S 1.6 (with VASP's single points, to correct its pressure), 6 runs (97 to 102 atoms): 5,980 to 7,479 s each on 4 vCPUs (AMD EPYC).", "r²SCAN+rVV10 relaxation in VASP, 6 runs (97 to 102 atoms): 192 to 447 s each on 16 vCPUs (AMD EPYC, Intel Xeon).", "r²SCAN response to a field in VASP, 4 runs (99 to 102 atoms): 781 to 2,260 s each on 16 vCPUs (AMD EPYC).", "r²SCAN+rVV10 force constants in VASP, 4 runs (99 to 102 atoms): 499 to 716 s each on 16 vCPUs (AMD EPYC).", "r²SCAN+rVV10 elastic constants in VASP, 6 runs (97 to 102 atoms): 581 to 1,709 s each on 16 vCPUs (AMD EPYC).", "HSE06 levels in VASP, 4 runs (99 to 102 atoms): 84 to 122 s each on 16 vCPUs (AMD EPYC, Intel Xeon).", "r²SCAN optical spectrum in VASP, 4 runs (99 to 102 atoms): 290 to 890 s each on 16 vCPUs (AMD EPYC, Intel Xeon)."]}